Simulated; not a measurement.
{"formula": "Ca3SiO5", "space_group": "R3m", "property": "Raman spectrum", "method": {"name": "harmonic modes at Γ, from force constants, Born charges and Raman tensors by perturbation theory in r²SCAN, with Placzek's formula for a powder's areas at 532 nm and 300 K, off resonance", "program": "The DFT code, with our own scripts for the modes, their symmetries and their areas", "known_error": "In our tests on 40 insulators, half of 110 measured Raman lines were met within 1.4%, and nine in ten within 7%; the line of largest area was the one that is measured strongest in 8 of 10 crystals (whose spectra we took from memory), and no efficiency was set against a measured one."}, "notes": ["Strongest means of largest area. Widths aren't calculated, and a narrow line may stand taller.", "Only a few kinds of bond are examined in naming a mode's motion, so it may also stretch others.", "The remaining notes are on the crystal's structure and ground state.", "The gap in r²SCAN is typically 20 to 30% too narrow, by our tests."], "structure": {"cell": {"a": 7.118, "c": 25.142}, "sites": [["Ca", "9b", 0.1505, 0.8495, 0], ["Ca", "9b", 0.1663, 0.8337, 0.7769], ["Ca", "9b", 0.1828, 0.8172, 0.5547], ["Si", "3a", 0, 0, 0.2239], ["Si", "3a", 0, 0, 0.4379], ["Si", "3a", 0, 0, 0.6587], ["O", "3a", 0, 0, 0.059], ["O", "3a", 0, 0, 0.1595], ["O", "3a", 0, 0, 0.3721], ["O", "3a", 0, 0, 0.5928], ["O", "3a", 0, 0, 0.8294], ["O", "3a", 0, 0, 0.945], ["O", "9b", 0.1239, 0.8761, 0.6815], ["O", "9b", 0.125, 0.875, 0.4599], ["O", "9b", 0.208, 0.792, 0.9109]], "relaxed_in": "r²SCAN", "starting_structure": "a calculated one from the Materials Project"}, "values": {"lines_allowed_by_symmetry": 46, "strongest_line_cm-1": 813, "strongest_line_percent_of_area": 23, "strongest_line_efficiency_1e-9_per_cm_per_sr": 17, "total_efficiency_1e-9_per_cm_per_sr": 75, "lines": [{"frequency_cm-1": 68, "symmetry": "E", "area_percent_of_strongest": "<1", "kinetic_energy_and_motion": "Ca 56%, O 44%"}, {"frequency_cm-1": 120, "symmetry": "E", "area_percent_of_strongest": 11, "kinetic_energy_and_motion": "Ca 59%, O 40%"}, {"frequency_cm-1": 155, "symmetry": "E", "area_percent_of_strongest": 1, "kinetic_energy_and_motion": "Ca 68%, O 26%"}, {"frequency_cm-1": 165, "symmetry": "E", "area_percent_of_strongest": 1, "kinetic_energy_and_motion": "Ca 51%, O 39%"}, {"frequency_cm-1": 169, "symmetry": "A1", "area_percent_of_strongest": 11, "kinetic_energy_and_motion": "O 58%, Si 22%, Ca 20%; shifts SiO₄ groups"}, {"frequency_cm-1": 177, "symmetry": "A1", "area_percent_of_strongest": "<1", "kinetic_energy_and_motion": "O 64%, Si 31%; shifts SiO₄ groups"}, {"frequency_cm-1": 186, "symmetry": "E", "area_percent_of_strongest": 1, "kinetic_energy_and_motion": "O 50%, Ca 48%"}, {"frequency_cm-1": 196, "symmetry": "E", "area_percent_of_strongest": 9, "kinetic_energy_and_motion": "Ca 47%, O 35%, Si 18%"}, {"frequency_cm-1": 210, "symmetry": "E", "area_percent_of_strongest": 4, "kinetic_energy_and_motion": "O 50%, Ca 36%"}, {"frequency_cm-1": 217, "symmetry": "E", "area_percent_of_strongest": "<1", "kinetic_energy_and_motion": "Ca 58%, O 40%"}, {"frequency_cm-1": 223, "symmetry": "A1", "area_percent_of_strongest": 5, "kinetic_energy_and_motion": "Ca 43%, O 40%, Si 17%"}, {"frequency_cm-1": 227, "symmetry": "E", "area_percent_of_strongest": 7, "kinetic_energy_and_motion": "Ca 64%, O 34%"}, {"frequency_cm-1": 229, "symmetry": "E", "area_percent_of_strongest": 2, "kinetic_energy_and_motion": "Ca 67%, O 26%"}, {"frequency_cm-1": 242, "symmetry": "A1", "area_percent_of_strongest": 1, "kinetic_energy_and_motion": "Ca 82%"}, {"frequency_cm-1": 247, "symmetry": "E", "area_percent_of_strongest": 6, "kinetic_energy_and_motion": "Ca 64%, O 32%"}, {"frequency_cm-1": 266, "symmetry": "A1", "area_percent_of_strongest": 1, "kinetic_energy_and_motion": "Ca 89%"}, {"frequency_cm-1": 278, "symmetry": "E", "area_percent_of_strongest": 14, "kinetic_energy_and_motion": "Ca 65%, O 31%"}, {"frequency_cm-1": 285, "symmetry": "A1", "area_percent_of_strongest": 6, "kinetic_energy_and_motion": "Ca 85%"}, {"frequency_cm-1": 290, "symmetry": "E", "area_percent_of_strongest": 6, "kinetic_energy_and_motion": "Ca 70%, O 28%"}, {"frequency_cm-1": 308, "symmetry": "E", "area_percent_of_strongest": 7, "kinetic_energy_and_motion": "Ca 53%, O 42%"}, {"frequency_cm-1": 328, "symmetry": "A1", "area_percent_of_strongest": 18, "kinetic_energy_and_motion": "Ca 58%, O 41%"}, {"frequency_cm-1": 337, "symmetry": "E", "area_percent_of_strongest": 10, "kinetic_energy_and_motion": "O 86%"}, {"frequency_cm-1": 339, "symmetry": "A1", "area_percent_of_strongest": 30, "kinetic_energy_and_motion": "Ca 91%"}, {"frequency_cm-1": 354, "symmetry": "A1", "area_percent_of_strongest": 6, "kinetic_energy_and_motion": "Ca 51%, O 48%"}, {"frequency_cm-1": 359, "symmetry": "E", "area_percent_of_strongest": 3, "kinetic_energy_and_motion": "O 95%"}, {"frequency_cm-1": 374, "symmetry": "E", "area_percent_of_strongest": 5, "kinetic_energy_and_motion": "O 96%; bends SiO₄ groups"}, {"frequency_cm-1": 390, "symmetry": "E", "area_percent_of_strongest": 2, "kinetic_energy_and_motion": "O 96%; bends SiO₄ groups"}, {"frequency_cm-1": 405, "symmetry": "E", "area_percent_of_strongest": 4, "kinetic_energy_and_motion": "O 95%; bends SiO₄ groups"}, {"frequency_cm-1": 431, "symmetry": "A1", "area_percent_of_strongest": 1, "kinetic_energy_and_motion": "O 89%"}, {"frequency_cm-1": 445, "symmetry": "E", "area_percent_of_strongest": 2, "kinetic_energy_and_motion": "O 96%"}, {"frequency_cm-1": 485, "symmetry": "A1", "area_percent_of_strongest": 4, "kinetic_energy_and_motion": "O 84%, Si 15%"}, {"frequency_cm-1": 506, "symmetry": "E", "area_percent_of_strongest": 6, "kinetic_energy_and_motion": "O 68%, Si 30%; bends SiO₄ groups"}, {"frequency_cm-1": 507, "symmetry": "A1", "area_percent_of_strongest": 4, "kinetic_energy_and_motion": "O 77%, Si 21%; bends SiO₄ groups"}, {"frequency_cm-1": 529, "symmetry": "A1", "area_percent_of_strongest": 1, "kinetic_energy_and_motion": "O 78%, Si 16%; bends SiO₄ groups"}, {"frequency_cm-1": 536, "symmetry": "E", "area_percent_of_strongest": 2, "kinetic_energy_and_motion": "O 72%, Si 24%; bends SiO₄ groups"}, {"frequency_cm-1": 540, "symmetry": "E", "area_percent_of_strongest": 8, "kinetic_energy_and_motion": "O 71%, Si 25%; bends SiO₄ groups"}, {"frequency_cm-1": 543, "symmetry": "A1", "area_percent_of_strongest": 2, "kinetic_energy_and_motion": "O 78%, Si 17%; bends SiO₄ groups"}, {"frequency_cm-1": 813, "symmetry": "A1", "area_percent_of_strongest": 100, "kinetic_energy_and_motion": "O 83%, Si 17%; stretches Si–O"}, {"frequency_cm-1": 824, "symmetry": "A1", "area_percent_of_strongest": 7, "kinetic_energy_and_motion": "O 90%; stretches Si–O"}, {"frequency_cm-1": 879, "symmetry": "A1", "area_percent_of_strongest": 51, "kinetic_energy_and_motion": "O 99%; stretches Si–O symmetrically"}, {"frequency_cm-1": 884, "symmetry": "A1", "area_percent_of_strongest": 29, "kinetic_energy_and_motion": "O 68%, Si 32%; stretches Si–O antisymmetrically"}, {"frequency_cm-1": 906, "symmetry": "A1", "area_percent_of_strongest": 11, "kinetic_energy_and_motion": "O 67%, Si 33%; stretches Si–O antisymmetrically"}, {"frequency_cm-1": 907, "symmetry": "E", "area_percent_of_strongest": 12, "kinetic_energy_and_motion": "O 57%, Si 43%; stretches Si–O antisymmetrically"}, {"frequency_cm-1": 921, "symmetry": "E", "area_percent_of_strongest": 9, "kinetic_energy_and_motion": "O 58%, Si 42%; stretches Si–O antisymmetrically"}, {"frequency_cm-1": 939, "symmetry": "E", "area_percent_of_strongest": 6, "kinetic_energy_and_motion": "O 59%, Si 41%; stretches Si–O antisymmetrically"}, {"frequency_cm-1": 971, "symmetry": "A1", "area_percent_of_strongest": 3, "kinetic_energy_and_motion": "O 60%, Si 39%; stretches Si–O antisymmetrically"}], "optical_modes_by_where_symmetry_allows_them": {"Raman and infrared": "20A1 + 26E", "neither Raman nor infrared": "6A2"}, "mean_electronic_permittivity": 3.04}, "ground_state": {"method": "r²SCAN", "program": "dft", "energy_above_hull_meV_per_atom": 52, "magnetic_order": "none"}, "notes_on_the_results": {"notes": ["In the vibration at 813 cm⁻¹, with the largest move of an atom taken as 0.1 Å, the first-order changes of length include 0.00 to +0.14 Å for Si–O (1.62 to 1.66 Å long, and changing most at 1.66) and −0.04 to 0.00 Å for Ca–O (2.31 to 2.49 Å long, and changing most at 2.45).", "Polar modes are given at their transverse frequencies, with only the Raman area that is scattered within about 15 cm⁻¹ of those. Their longitudinal and oblique waves scatter at other frequencies, up to 996 cm⁻¹, and are left out of the lines, the total and the shares.", "A separate calculation of its harmonic spectrum, by frozen waves, found no imaginary mode at its own wavevectors.", "The remaining notes are on the crystal's structure and ground state.", "Another structure of this formula, one from the Materials Project in space group P-1, lies 36 meV per atom below the crystal."]}, "run_times": {"this_property": ["r²SCAN DFPT Γ-point phonons, permittivity and Born charges with their ground state (27 atoms, 25 k-points, further k-points of its own for the field's response): 68 s on 16 vCPUs (AMD EPYC).", "r²SCAN DFPT Raman tensors and χ⁽²⁾ with their ground state (27 atoms, 3×3×3 k-mesh, further k-points of its own for the field's response): 2.3 min on 16 vCPUs (AMD EPYC).", "Together these used 55 vCPU-minutes."]}}